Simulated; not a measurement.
{"material": "amorphous Al₆₀Zr₂₉Lu₁₁ oxide", "nominal_atomic_percent": {"Al": 22.68, "Lu": 4.16, "O": 62.19, "Zr": 10.96}, "how_its_cells_were_made": "The learned potential PET-MAD-S 1.6 cooled 6 melts of about 100 atoms (starting temperature 3400 to 3900 K) at 76 to 87 K/ps, with its pressure corrected to DFT's, to 45% of their starting temperature, and then to 300 K in a few ps. VASP, in r²SCAN+rVV10 without spin, then relaxed each glass's atoms and volume at 0 K. Springs kept the hot anions from pairing. So fast a quench leaves more disorder than a real glass has, and the composition may really crystallise or unmix.", "cell": "Number 1 of 6. One cell's values scatter about the glass's.", "atoms_in_the_cell": {"Al": 22, "Lu": 4, "O": 61, "Zr": 11}, "structure": {"method": "A learned potential's quench, last relaxed in r²SCAN+rVV10 by our DFT code.", "cubic_cell_side_angstrom": 10.566, "positions_angstrom": {"Al": [[2.95, 4.08, 7.65], [6.44, 10.52, 6.48], [3.57, 6.08, 2.36], [0.24, 3.44, 5.96], [1.0, 1.1, 4.82], [6.95, 7.74, 5.9], [6.75, 1.85, 3.92], [7.05, 5.39, 10.31], [9.8, 1.61, 9.74], [1.33, 7.38, 7.59], [1.55, 2.89, 0.07], [7.54, 4.45, 2.64], [1.38, 8.62, 4.91], [9.61, 7.05, 9.44], [8.67, 1.63, 6.67], [2.92, 4.12, 4.63], [5.59, 5.77, 7.89], [7.0, 8.42, 8.93], [10.26, 4.43, 8.38], [3.28, 9.74, 7.61], [0.52, 10.42, 7.42], [10.16, 8.08, 1.91]], "Lu": [[6.82, 7.45, 2.85], [7.51, 10.43, 1.13], [4.52, 9.77, 3.39], [4.86, 2.83, 1.25]], "O": [[6.42, 3.13, 2.74], [2.88, 8.19, 6.78], [5.67, 8.47, 4.75], [7.01, 1.4, 7.54], [1.73, 2.85, 5.05], [0.43, 10.0, 5.62], [4.7, 10.55, 6.96], [9.78, 6.41, 2.6], [6.37, 6.68, 9.2], [4.18, 4.9, 1.2], [10.54, 6.21, 8.21], [7.14, 5.75, 1.46], [8.59, 8.38, 9.48], [7.59, 5.48, 4.08], [3.04, 9.79, 1.45], [5.62, 0.75, 4.83], [4.25, 3.01, 4.44], [4.1, 2.74, 7.3], [0.76, 8.93, 8.37], [2.21, 6.93, 9.12], [2.83, 7.08, 1.08], [0.73, 7.25, 5.86], [4.8, 1.57, 9.98], [6.8, 8.89, 7.24], [7.62, 2.66, 5.24], [1.15, 3.99, 7.38], [6.5, 4.32, 7.51], [9.06, 3.79, 2.09], [5.68, 8.88, 1.79], [4.1, 5.21, 8.54], [10.19, 1.83, 5.69], [8.6, 8.89, 2.13], [5.33, 0.79, 1.88], [2.64, 0.52, 4.17], [2.17, 0.5, 7.09], [6.23, 3.83, 10.15], [9.84, 0.93, 8.08], [0.05, 7.15, 0.34], [7.81, 0.65, 3.15], [0.12, 8.45, 3.65], [3.31, 9.53, 9.37], [8.19, 8.17, 4.58], [2.57, 5.51, 3.66], [0.13, 0.71, 3.3], [6.27, 9.65, 9.9], [4.91, 6.51, 3.38], [9.93, 4.71, 5.13], [2.92, 8.37, 4.13], [2.62, 3.55, 9.42], [10.39, 3.37, 9.81], [8.16, 0.06, 5.79], [0.76, 1.25, 0.07], [9.16, 3.53, 7.28], [0.55, 9.42, 1.14], [5.61, 6.59, 6.38], [8.34, 1.29, 10.52], [1.39, 4.56, 0.85], [2.66, 2.21, 1.4], [8.27, 6.52, 6.39], [8.8, 5.46, 9.89], [3.22, 5.1, 6.1]], "Zr": [[1.88, 8.48, 10.49], [3.82, 1.51, 5.67], [1.55, 0.55, 1.88], [7.83, 4.54, 5.95], [9.11, 10.02, 4.09], [9.68, 6.65, 4.69], [2.96, 5.42, 10.25], [5.76, 2.6, 8.55], [10.03, 5.04, 1.06], [4.65, 10.27, 0.23], [3.95, 6.92, 5.16]]}}, "density": {"method": "The volume that VASP's r²SCAN+rVV10 gave after the learned potential's quench.", "known_error": "It was 4% from the measured density (root mean square) in 45 oxide glasses and dense films.", "g_per_cm3": 4.61}, "thermal_conductivity": {"method": "Calculated by the harmonic theory of Allen and Feldman, in r²SCAN+rVV10 without spin, by our plane-wave PAW DFT code. That relaxed the cell's atoms again at its volume, to 0.003 eV/Å, and found its force constants by perturbation theory, at 500 eV and Γ. They were interpolated to 4×4×4 wavevectors, with the long-ranged forces of the Born charges. A mode's diffusivity sums its couplings to the others by the heat flux, and we gave that sum's delta function a Gaussian's standard deviation of 1.4 meV, which is four spacings of the lower half of the modes. The modes have Bose–Einstein statistics, and the structure is frozen at every temperature. Anharmonicity, the long free paths of sound waves, any electrons' heat and a film's interfaces are left out.", "known_error": "It usually reads low, and it failed its check on films. For about 55 bulk oxide glasses at room temperature, it gave a median 0.8 of the measured value, and 0.65 to 1.1 for eight in ten. About a quarter of those were measured as diffusivities, which we multiplied by our own heat capacities. For 19 oxide and nitride films the median was 0.8 too, but that range was 0.5 to 1.6, and it predicted the changes between one laboratory's films no better than assuming none. In–Zn and In–Ga–Zn oxides read 0.45 to 0.75, and no oxide of Hf or Zr could be checked. Other temperatures are nearly unchecked, and the cold values can be much lower still, as Si₃N₄'s was at 100 K.", "at_300_k_w_per_m_k": 0.993, "along_x_y_and_z_at_300_k_w_per_m_k": [0.941, 1.01, 1.02], "by_temperature_w_per_m_k": {"100 K": 0.436, "150 K": 0.638, "200 K": 0.793, "250 K": 0.908, "300 K": 0.993, "400 K": 1.1, "500 K": 1.17, "600 K": 1.2}}, "dielectric_response": {"method": "Perturbation theory in r²SCAN+rVV10 by our DFT code, on a shifted 2×2×2 mesh, with the ions' part from the harmonic modes at Γ. One soft mode can dominate that part in a cell.", "known_error": "These weren't themselves checked against measurements. In 356 oxide cells both constants were a median 2% above those of a method in VASP, whose static constant erred by about 25% against measured oxides. That one was 1.6 to 1.8 times too high for five of nine films with much La or Zr, and only 0.4 to 0.6 of the four highest measured constants, those of Nb₂O₅, SrTa₂O₆, LaLuO₃ and a bismuth borate.", "electronic_dielectric_constant": 3.44, "static_dielectric_constant": 12.4, "mean_born_charges_e": {"Al": 2.87, "Lu": 3.55, "O": -2.1, "Zr": 4.65}}, "run_times": ["r²SCAN+rVV10 relaxation, perturbation theory with a field and Allen–Feldman sums in our DFT code (98 atoms): 429 s on 16 vCPUs (AMD EPYC)."]}